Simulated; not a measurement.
{"material": "Hf0.5Zr0.5O2 with Be on 3.12% of the cation sites and compensating vacancies on 1.56% of the O sites, as a (001) film at 0% biaxial strain", "series": ["Hf0.5Zr0.5O2 with 1 X on cation sites and 1 anion vacancy, in a cell of 32 formula units, as a (001) film at 0% strain: the element X changes", "Fluorite oxides with 1 Be on cation sites and 1 anion vacancy, in a cell of 32 formula units, as a (001) film at 0% strain: the host changes", "Hf0.5Zr0.5O2 with 1 Be on cation sites and 1 anion vacancy, in a cell of 32 formula units, as a (001) film: the strain changes"], "method": "Plane-wave PAW DFT in our DFT code, with static nuclei, in a neutral periodic cell of 32 formula units, Zr16Hf15BeO63. Structures were searched with the learned potential PET-MAD, which also proposed the steps, and relaxed on r²SCAN+rVV10's forces at the k-point (¼, ¼, ¼). Values in r²SCAN, PBEsol and LDA are each relaxed again in that functional, on its own lattice, and HSE06's are single points on the r²SCAN+rVV10 structures. Energies, gaps and charges are taken on four k-points that include Γ, after a search for lower electronic states, which also tries spin in the main method, and in the others if the gap is narrow. A gap is between the last filled and the first empty level there, a defect's included. The smooth cutoff is centred at 570 eV, or 510 eV in HSE06. The film is a bulk cell with no surfaces, whose plane is held at this strain from the same composition's stress-free polar phase (positive is tensile). It can stretch and shear out of that plane. The polar phase's long axis is a, its polar and spacer layers alternate along b, and its polar axis is c. Space groups are those of the pure oxides. The starting state was tested for a plateau by relaxing its atoms further, towards 0.001 eV/Å, and then its cell if they moved, and any fall of over 0.5 meV per formula unit was kept. The reversed states and any minimum on a route weren't tested so. The cations are in one fixed quasi-random arrangement. Coordinations are Hoppe's effective ones, with their weighted bond lengths. The dopants' and vacancies' sites aren't searched again in the reversed state, so it can differ in energy. Uniform reversal is a climbing elastic band on which the rows of anions along c are held in step, as is the ions' net shift along a and b. The atoms are otherwise free. A barrier is its top over the starting state. That top wasn't tested for a second unstable direction, so a lower way may lie beside it. The polarisation is half the charge that a reversal moves along c, by Berry phases. Those phases, and the images' and the reversed state's energies, are at (¼, ¼, ¼). The steepest slope is the field along c at which the band's own path would run downhill throughout. Nothing is relaxed in a field, so it only estimates the intrinsic coercive field. Real films switch by nuclei and moving walls, at lower fields. The free path holds no atoms, and its barrier depends on the cell's size. It was searched with PET-MAD, on which its way between the saddles rests. The other methods have only the saddle that is highest in the main one.", "known_errors": ["The checks against measurements give mean differences, for r²SCAN+rVV10 unless another method is named. Our marks were set beforehand. A value's is in brackets, and changes between compositions or stresses have to be within 50% of their size, with 80% going the right way.", "The polarisation by the tetragonal route, against spontaneous ones inferred from Y-doped HfO2 films: 12% off on 3 values (mark 20%). This met our marks.", "That polarisation, against √3 times the remanent one of (111) HfO2 films with Ce, Y or Zr: 2.1 times as large on 5 values (mark 20%); the changes are 46% off; 2 of 2 go the right way. This missed our marks. A remanent value counts only the part of a film that is polar and switches.", "The steepest slope of a uniform reversal's energy against its polarisation, on the route where it's least, against the coercive fields along c of (111) HfO2 films with Ce, Y or Zr: 7.7 times as large on 5 values (mark 50%). This missed our marks. Films switch by nuclei and moving walls.", "Barriers have no measured values. Other dopants weren't checked, nor the effects of vacancies or strain.", "VASP's r²SCAN+rVV10 differs by 4% on 22 barriers (of 74 meV per formula unit on average).", "In undoped crystals, on 24 barriers (of 106 meV per formula unit on average), the differences from the RPA are 5% for r²SCAN+rVV10, 7% for r²SCAN, 5% for PBEsol, 9% for LDA and 12% for HSE06.", "The free path is searched twice, the second time harder, and the lower sound one is kept. ", "Our DFT code warns that the Berry phases' mesh is coarse, but 2×2×4 k-points changed 15 polarisations by 0.3% at most.", "Another quasi-random arrangement of the dopants changed 48 uniform barriers by 11% on average, and 37 meV per formula unit at most."], "doubts": ["Some of these results are doubtful; see the notes after them."], "starting_state": {"r²SCAN+rVV10": {"a_b_c_A": [5.244, 5.038, 5.081], "angles_deg": [89.9, 90.2, 90.0], "volume_per_cation_site_A3": 33.56, "by_element": {"Be": {"coordination": 3.0, "bond_A": 1.564, "bader_charge_e": 1.76}, "Hf": {"coordination": 6.7, "bond_A": 2.127, "bader_charge_e": 2.73}, "Zr": {"coordination": 6.6, "bond_A": 2.142, "bader_charge_e": 2.69}, "O": {"coordination": 3.2, "bond_A": 2.105, "bader_charge_e": -1.36}}, "mean_anion_shifts_from_fluorite_A": {"tetragonal_along_a": 0.346, "polar_along_c": 0.235, "antipolar_along_c": 0.273}, "mean_stress_in_the_plane_GPa": 0.0}, "gap_eV": {"r²SCAN+rVV10": 4.26, "HSE06": 5.44}}, "uniform_reversal": {"by the tetragonal structure": {"motion": "The threefold oxygens go back through their fluorite sites, and the same layers end polar.", "barrier_meV_per_formula_unit": {"r²SCAN+rVV10": 40.7, "r²SCAN": 40.9, "PBEsol": 38.9, "LDA": 36.4, "HSE06": 41.3}, "polarisation_uC_per_cm2": {"r²SCAN+rVV10": 45.5, "r²SCAN": 43.8, "PBEsol": 46.2, "LDA": 47.8}, "steepest_slope_as_a_field_there_and_back_MV_per_cm": {"r²SCAN+rVV10": [12.2, 9.5], "r²SCAN": [12.2, 9.3], "PBEsol": [11.5, 9.0], "LDA": [11.2, 8.9]}, "reversed_state's_energy_meV_per_formula_unit": {"r²SCAN+rVV10": 17.0, "r²SCAN": 18.0, "PBEsol": 16.0, "LDA": 15.0}, "r²SCAN+rVV10": {"tetragonal_minimum": "a distorted one, in which only 66% of the Hf and Zr that could have eight bonds keep them", "anions'_mean_travel_against_the_cations_A": 0.484, "effective_charge_of_an_anion_over_that_travel_e": -2.0, "images": {"charge_switched_uC_per_cm2": [0.0, 5.7, 12.3, 19.1, 24.3, 31.3, 39.8, 48.9, 59.0, 69.6, 78.3, 84.8, 90.9], "energy_meV_per_formula_unit": [0.0, 7.0, 23.4, 31.7, 29.8, 23.8, 19.6, 24.6, 33.8, 40.7, 35.6, 24.7, 17.0], "largest_force_left_eV_per_A": 0.04}}, "top": {"r²SCAN+rVV10": {"a_b_c_A": [5.244, 5.038, 5.077], "angles_deg": [89.9, 90.5, 90.0], "volume_per_cation_site_A3": 33.53, "by_element": {"Be": {"coordination": 3.9, "bond_A": 1.697, "bader_charge_e": 1.77}, "Hf": {"coordination": 6.2, "bond_A": 2.113, "bader_charge_e": 2.73}, "Zr": {"coordination": 6.3, "bond_A": 2.133, "bader_charge_e": 2.69}, "O": {"coordination": 3.1, "bond_A": 2.102, "bader_charge_e": -1.36}}, "mean_anion_shifts_from_fluorite_A": {"tetragonal_along_a": 0.319, "polar_along_c": -0.134, "antipolar_along_c": -0.117}, "mean_stress_in_the_plane_GPa": -0.4}, "gap_eV": {"r²SCAN+rVV10": 4.37, "HSE06": 5.52}}}, "with the layers changing roles": {"motion": "The spacer layers turn polar as the polar ones turn into spacers. Halfway is the Pbcn structure, or the tetragonal one where the antipolar shift vanishes.", "barrier_meV_per_formula_unit": {"r²SCAN+rVV10": 49.7, "LDA": 45.4, "HSE06": 47.3}, "polarisation_uC_per_cm2": {"r²SCAN+rVV10": 47.7, "r²SCAN": 45.6, "PBEsol": 47.9, "LDA": 49.9}, "steepest_slope_as_a_field_there_and_back_MV_per_cm": {"r²SCAN+rVV10": [11.2, 10.4], "LDA": [10.4, 9.9]}, "reversed_state's_energy_meV_per_formula_unit": {"r²SCAN+rVV10": 4.2, "r²SCAN": 4.4, "PBEsol": 5.4, "LDA": 6.0}, "no_field": "In r²SCAN and PBEsol the band takes another way, or is too irregular for one.", "antipolar_shift_near_halfway_A": {"r²SCAN+rVV10": 0.0, "r²SCAN": 0.01, "PBEsol": 0.01, "LDA": -0.01}, "r²SCAN+rVV10": {"anions'_mean_travel_against_the_cations_A": 0.503, "effective_charge_of_an_anion_over_that_travel_e": -2.02, "images": {"charge_switched_uC_per_cm2": [0.0, 5.1, 10.3, 15.7, 21.7, 28.2, 33.9, 41.5, 45.1, 48.2, 50.8, 54.4, 60.0, 66.9, 73.4, 79.6, 85.1, 90.4, 95.3], "energy_meV_per_formula_unit": [0.0, 4.6, 15.2, 27.8, 38.9, 45.2, 46.3, 44.4, 42.1, 41.7, 42.4, 48.2, 49.6, 47.4, 40.3, 29.4, 17.5, 8.1, 4.2], "largest_force_left_eV_per_A": 0.06}}, "top": {"r²SCAN+rVV10": {"a_b_c_A": [5.244, 5.038, 5.078], "angles_deg": [90.1, 87.4, 90.0], "volume_per_cation_site_A3": 33.51, "by_element": {"Be": {"coordination": 3.0, "bond_A": 1.586, "bader_charge_e": 1.76}, "Hf": {"coordination": 6.3, "bond_A": 2.115, "bader_charge_e": 2.73}, "Zr": {"coordination": 6.3, "bond_A": 2.133, "bader_charge_e": 2.69}, "O": {"coordination": 3.1, "bond_A": 2.101, "bader_charge_e": -1.36}}, "mean_anion_shifts_from_fluorite_A": {"tetragonal_along_a": 0.304, "polar_along_c": -0.075, "antipolar_along_c": 0.095}, "mean_stress_in_the_plane_GPa": -1.4}, "gap_eV": {"r²SCAN+rVV10": 4.51, "HSE06": 5.68}}}, "across the cation planes": {"motion": "The threefold oxygens go on through a plane of cations, by the Pbcm structure. That moves charge the opposite way to the other two routes.", "barrier_meV_per_formula_unit": {"r²SCAN+rVV10": 145.8, "r²SCAN": 158.0, "PBEsol": 147.2, "LDA": 144.0, "HSE06": 174.8}, "polarisation_uC_per_cm2": {"r²SCAN+rVV10": 71.3, "r²SCAN": 72.4, "PBEsol": 71.0, "LDA": 71.0}, "steepest_slope_as_a_field_there_and_back_MV_per_cm": {"r²SCAN+rVV10": [14.8, 14.7], "r²SCAN": [15.6, 15.6], "PBEsol": [15.3, 15.3], "LDA": [15.4, 15.5]}, "reversed_state's_energy_meV_per_formula_unit": {"r²SCAN+rVV10": 1.0, "r²SCAN": 0.9, "PBEsol": 0.8, "LDA": 0.7}, "r²SCAN+rVV10": {"anions'_mean_travel_against_the_cations_A": 0.779, "effective_charge_of_an_anion_over_that_travel_e": -1.95, "images": {"charge_switched_uC_per_cm2": [0.0, 4.7, 13.3, 28.3, 48.4, 71.5, 94.5, 114.4, 129.3, 138.3, 142.6], "energy_meV_per_formula_unit": [0.0, 10.8, 20.7, 56.1, 115.0, 145.5, 115.8, 58.0, 22.5, 12.5, 1.0], "largest_force_left_eV_per_A": 0.03}}, "top": {"r²SCAN+rVV10": {"a_b_c_A": [5.244, 5.038, 4.966], "angles_deg": [90.1, 90.0, 90.0], "volume_per_cation_site_A3": 32.8, "by_element": {"Be": {"coordination": 3.0, "bond_A": 1.574, "bader_charge_e": 1.76}, "Hf": {"coordination": 6.1, "bond_A": 2.113, "bader_charge_e": 2.72}, "Zr": {"coordination": 6.1, "bond_A": 2.125, "bader_charge_e": 2.67}, "O": {"coordination": 3.0, "bond_A": 2.083, "bader_charge_e": -1.35}}, "mean_anion_shifts_from_fluorite_A": {"tetragonal_along_a": 0.352, "polar_along_c": 0.612, "antipolar_along_c": 0.611}, "mean_stress_in_the_plane_GPa": 0.4}, "gap_eV": {"r²SCAN+rVV10": 3.97, "HSE06": 5.12}}}}, "easiest_uniform_route": {"r²SCAN+rVV10": "by the tetragonal structure", "LDA": "by the tetragonal structure", "HSE06": "by the tetragonal structure"}, "lowest_free_path_found": {"search": "PET-MAD relaxed 14 paths, towards 3 reversed states. The one that was kept, by its r²SCAN+rVV10 top, began as the route by the tetragonal structure, taken as a moving front. It has 2 high summits in PET-MAD, of which r²SCAN+rVV10 refined 1.", "barrier_meV_per_formula_unit": {"r²SCAN+rVV10": 29.1, "r²SCAN": 28.5, "PBEsol": 27.1, "LDA": 25.8, "HSE06": 29.0}, "r²SCAN+rVV10": {"barrier_eV_per_cell": 0.93, "barrier_over_the_lowest_uniform_one": 0.71, "rows_of_oxygen_at_the_top": {"under a fifth of the way": 0, "on their way": 5, "over four fifths of the way": 3}}, "top": {"r²SCAN+rVV10": {"a_b_c_A": [5.244, 5.038, 5.082], "angles_deg": [89.9, 88.8, 90.0], "volume_per_cation_site_A3": 33.56, "by_element": {"Be": {"coordination": 3.9, "bond_A": 1.684, "bader_charge_e": 1.77}, "Hf": {"coordination": 6.4, "bond_A": 2.117, "bader_charge_e": 2.73}, "Zr": {"coordination": 6.3, "bond_A": 2.134, "bader_charge_e": 2.69}, "O": {"coordination": 3.1, "bond_A": 2.105, "bader_charge_e": -1.36}}, "mean_anion_shifts_from_fluorite_A": {"tetragonal_along_a": 0.323, "polar_along_c": -0.136, "antipolar_along_c": -0.125}, "mean_stress_in_the_plane_GPa": -0.2}, "gap_eV": {"r²SCAN+rVV10": 4.4, "HSE06": 5.55}}}, "changes": {"from": "Hf0.5Zr0.5O2 with Be on 3.12% of the cation sites and compensating vacancies on 1.56% of the O sites, stress-free", "the barrier to uniform reversal by the tetragonal structure, in meV per formula unit": {"r²SCAN+rVV10": 0.1, "r²SCAN": 0.2, "PBEsol": 0.3, "LDA": 1.5, "HSE06": 0.7, "methods_agree_on_the_sign": "too close to tell"}, "the barrier to uniform reversal with the layers changing roles, in meV per formula unit": "Not compared, as the two cases' bands pass by different structures halfway.", "the barrier to uniform reversal across the cation planes, in meV per formula unit": {"r²SCAN+rVV10": 2.8, "r²SCAN": 3.0, "PBEsol": 2.5, "LDA": 2.4, "HSE06": 2.5, "methods_agree_on_the_sign": "yes"}, "the barrier on the lowest free path found, in meV per formula unit": {"r²SCAN+rVV10": -0.5, "r²SCAN": -1.5, "PBEsol": -0.8, "LDA": 0.8, "HSE06": -1.6, "methods_agree_on_the_sign": "too close to tell"}, "the polarisation that reverses by the tetragonal structure, in μC/cm²": {"r²SCAN+rVV10": -1.5, "r²SCAN": -1.4, "PBEsol": -1.4, "LDA": -1.7, "methods_agree_on_the_sign": "yes"}, "the polarisation that reverses across the cation planes, in μC/cm²": {"r²SCAN+rVV10": 0.0, "r²SCAN": 0.0, "PBEsol": 0.0, "LDA": 0.1, "methods_agree_on_the_sign": "too close to tell"}}, "r²SCAN+rVV10_structure_at_the_top_by_the_tetragonal_structure": {"cell_A": [[10.488, 0.0, 0.0], [0.0, 10.076, 0.0], [-0.081, 0.015, 10.153]], "fractional_positions": {"Be": "0.0498 0.0426 0.0656", "Hf": "0.9896 0.0055 0.5264; 0.0086 0.2294 0.7842; 0.9898 0.4968 0.5139; 0.0068 0.7671 0.2521; 0.2298 0.2460 0.5295; 0.2369 0.7473 0.5196; 0.5074 0.2531 0.2781; 0.5088 0.2514 0.7779; 0.4896 0.5083 0.0332; 0.4867 0.5060 0.5229; 0.5085 0.7464 0.2806; 0.7411 0.0094 0.7626; 0.7529 0.2329 0.0172; 0.7444 0.2439 0.5166; 0.7392 0.7380 0.0328", "Zr": "0.0066 0.2424 0.2641; 0.9893 0.5059 0.0223; 0.0164 0.7323 0.7594; 0.2616 0.0075 0.2759; 0.2616 0.0037 0.7787; 0.2476 0.2510 0.0204; 0.2496 0.5102 0.2737; 0.2623 0.5049 0.7772; 0.2417 0.7569 0.0200; 0.4960 0.0064 0.0280; 0.4870 0.0121 0.5254; 0.5158 0.7447 0.7768; 0.7609 0.9942 0.2684; 0.7567 0.4942 0.2722; 0.7579 0.4989 0.7698; 0.7512 0.7469 0.5247", "O": "0.1560 0.1318 0.1552; 0.1016 0.1138 0.4009; 0.1357 0.1084 0.6557; 0.1013 0.1063 0.9189; 0.0890 0.3675 0.1183; 0.1606 0.3615 0.3727; 0.0690 0.3432 0.6144; 0.1687 0.3442 0.8555; 0.1390 0.6358 0.1441; 0.0960 0.6203 0.3926; 0.1439 0.6127 0.6451; 0.1109 0.6043 0.8934; 0.0832 0.8890 0.1117; 0.1654 0.8572 0.3608; 0.0835 0.8503 0.6074; 0.1594 0.8505 0.8566; 0.4025 0.1434 0.1461; 0.3515 0.1449 0.3987; 0.3876 0.1445 0.6489; 0.3582 0.1366 0.8972; 0.3314 0.4043 0.1204; 0.4119 0.4020 0.3676; 0.3242 0.4001 0.6152; 0.4144 0.3937 0.8793; 0.3925 0.6472 0.1433; 0.3500 0.6428 0.3905; 0.3962 0.6434 0.6421; 0.3589 0.6407 0.8936; 0.3342 0.9043 0.1163; 0.4165 0.8991 0.3702; 0.3299 0.8995 0.6159; 0.4180 0.8929 0.8730; 0.6542 0.1138 0.1415; 0.6023 0.1185 0.3936; 0.6363 0.1315 0.6427; 0.6029 0.1136 0.8916; 0.5868 0.3631 0.1299; 0.6550 0.3639 0.3835; 0.5792 0.3776 0.6385; 0.6688 0.3536 0.8771; 0.6376 0.6150 0.1553; 0.5994 0.6222 0.4068; 0.6495 0.6315 0.6553; 0.6081 0.6132 0.9039; 0.5879 0.8602 0.1297; 0.6626 0.8615 0.3816; 0.5929 0.8811 0.6385; 0.6805 0.8619 0.8845; 0.9157 0.1143 0.1371; 0.8531 0.1288 0.3929; 0.8852 0.1315 0.6425; 0.8506 0.1258 0.8827; 0.8392 0.3763 0.1235; 0.9081 0.3811 0.3698; 0.8236 0.3946 0.6130; 0.9164 0.3908 0.8677; 0.8912 0.6203 0.1541; 0.8435 0.6193 0.4055; 0.8986 0.6211 0.6468; 0.8628 0.6514 0.8975; 0.8406 0.8597 0.1476; 0.9089 0.8790 0.3921; 0.8514 0.8761 0.6618"}}, "notes_on_the_results": {"doubts": ["In r²SCAN the band with the layers changing roles settled on another way than in r²SCAN+rVV10, so its top (47.1 meV per formula unit) isn't counted as this route's barrier.", "In PBEsol the band with the layers changing roles settled on another way than in r²SCAN+rVV10, so its top (43.8 meV per formula unit) isn't counted as this route's barrier."]}, "run_times": ["tighter r²SCAN+rVV10 relaxations of the phases in our DFT code, 6 runs (95 atoms): 58 to 98 s each on 8 vCPUs (AMD EPYC, AMD EPYC 9755).", "one route's r²SCAN+rVV10 relaxations and elastic bands in our DFT code, with starts and steps from PET-MAD, 4 runs (95 atoms): 867 to 2,109 s each on 8 vCPUs (AMD EPYC 9755).", "a search for paths with PET-MAD, and its r²SCAN+rVV10 saddles in our DFT code, 2 runs (95 atoms): 1,320 to 2,441 s each on 16 vCPUs (AMD EPYC 9755, Intel Xeon 6975P-C).", "r²SCAN+rVV10 single points in our DFT code, with a search for lower electronic states and Bader charges (95 atoms): 2,415 s on 8 vCPUs (AMD EPYC 9755).", "the phases, bands and saddle relaxed again in r²SCAN, in our DFT code, with steps from PET-MAD (95 atoms): 3,160 s on 8 vCPUs (AMD EPYC 9755).", "tighter r²SCAN relaxations of the phases in our DFT code (95 atoms): 428 s on 8 vCPUs (AMD EPYC 9755).", "r²SCAN single points in our DFT code, with a search for lower electronic states (95 atoms): 912 s on 8 vCPUs (AMD EPYC 9755).", "the phases, bands and saddle relaxed again in PBEsol, in our DFT code, with steps from PET-MAD (95 atoms): 3,388 s on 8 vCPUs (AMD EPYC 9755).", "tighter PBEsol relaxations of the phases in our DFT code (95 atoms): 323 s on 8 vCPUs (AMD EPYC 9755).", "PBEsol single points in our DFT code, with a search for lower electronic states (95 atoms): 250 s on 8 vCPUs (AMD EPYC 9755).", "the phases, bands and saddle relaxed again in LDA, in our DFT code, with steps from PET-MAD (95 atoms): 2,401 s on 8 vCPUs (AMD EPYC 9755).", "tighter LDA relaxations of the phases in our DFT code (95 atoms): 270 s on 8 vCPUs (AMD EPYC 9755).", "LDA single points in our DFT code, with a search for lower electronic states (95 atoms): 280 s on 8 vCPUs (AMD EPYC 9755).", "HSE06 single points in our DFT code, with a search for lower electronic states (95 atoms): 88 s on one H100.", "r²SCAN+rVV10 single points in our DFT code, with a search for lower electronic states and Berry phases (95 atoms): 2,965 s on 8 vCPUs (AMD EPYC 9755).", "r²SCAN single points in our DFT code, with a search for lower electronic states and Berry phases (95 atoms): 3,247 s on 8 vCPUs (AMD EPYC 9755).", "PBEsol single points in our DFT code, with a search for lower electronic states and Berry phases (95 atoms): 979 s on 8 vCPUs (AMD EPYC 9755).", "LDA single points in our DFT code, with a search for lower electronic states and Berry phases (95 atoms): 627 s on 8 vCPUs (AMD EPYC 9755)."]}